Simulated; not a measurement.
{"formula": "Sn3IrS8", "space_group": "R-3m", "property": "plasma frequency and Fermi velocity", "method": {"name": "r²SCAN+rVV10", "program": "The DFT code and BoltzTraP2 26.3.1", "known_error": "In our tests on 28 metals, its plasma frequencies missed the measured ones by 13% in the median and were mostly too high, most of all in the magnets Fe and FeSn, at 1.7 and 2.6 times the measured."}, "notes": ["BoltzTraP2 interpolated the bands from 111 irreducible k-points. The sums over the Fermi surface are at 300 K, without spin–orbit coupling. The plasma frequency is Drude's, unscreened. All electrons are taken to have one mean free path λ, which isn't calculated. Correlations that make electrons heavier are left out."], "structure": {"cell": {"a": 7.305, "c": 16.887}, "sites": [["Sn", "9d", 0.5, 0, 0.5], ["Ir", "3b", 0, 0, 0.5], ["S", "6c", 0, 0, 0.2546], ["S", "18h", 0.1552, 0.8448, 0.5795]], "relaxed_in": "r²SCAN+rVV10", "starting_structure": "a calculated one from the Alexandria database"}, "values": {"plasma_frequency_eV": 1.64, "rms_fermi_velocity_1e5_m_per_s": 1.77, "resistivity_times_mean_free_path_1e-16_ohm_m2": 34.7, "lowest_plasma_frequency_eV": 1.23, "highest_plasma_frequency_eV": 2.25, "resistivity_times_mean_free_path_along_best_axis_1e-16_ohm_m2": 20.8, "resistivity_times_mean_free_path_along_worst_axis_1e-16_ohm_m2": 52.3}, "ground_state": {"method": "r²SCAN+rVV10", "program": "dft", "energy_above_hull_meV_per_atom": 43, "magnetic_order": "none"}, "notes_on_the_results": {"notes": ["The plasma frequency is 1.23 eV in the ab plane and 2.25 along c, with a root mean square of 1.64. On their own k-mesh, these sums have 0.71 states per eV and atom at the Fermi level.", "The resistivity times λ is 52.3 × 10⁻¹⁶ Ω m² in the ab plane and 20.8 along c, with a harmonic mean of 34.7.", "The remaining notes are on the crystal's structure and ground state.", "The ground state's Fermi level lies about 0.2 eV below a gap of about 1.4 eV, with 1 hole between them for every 12 atoms."]}, "run_times": {"this_property": ["r²SCAN+rVV10 single point with band energies, 3 runs (12 atoms, 6×6×6 k-mesh): from 8 s (bands at 44 k-points) to 17 s (bands at 320 k-points) on 16 vCPUs (AMD EPYC), summing to 35 s.", "BoltzTraP2, band interpolation and Boltzmann transport, 2 runs (12 atoms, 5 bands): 2 s (44 irreducible k-points) and 3 s (111 irreducible k-points) on 4 vCPUs (Intel Xeon).", "Together these used 9.7 vCPU-minutes."]}}